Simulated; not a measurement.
{"formula": "V3WRu2", "space_group": "P4/mmm", "property": "electric field gradients and quadrupole couplings", "method": {"name": "r²SCAN", "program": "dft", "known_error": "In our tests on 74 crystals, none a known magnet or with a U, 83 quadrupole couplings lay typically 10% from the measured ones, but small ones can be far off, and in four salts with nearly degenerate d orbitals Fe's Mössbauer splittings were mostly 1.6 to 3 times too large."}, "notes": ["The gradients are for atoms at rest. Vzz is the tensor's principal value of largest size. A coupling is the size of eQVzz/h, for the isotope's tabulated quadrupole moment Q (Stone, IAEA, INDC(NDS)-0833, 2021). A site's number counts its element's sites in the structure's order.", "Spin–orbit coupling is left out, which can move the gradients at and beside W. In our tests it moved some heavy elements' by next to nothing, and Bi's in Bi₂Se₃ by over half.", "We haven't compared a gradient at W with measurement, so the known error doesn't cover it.", "The gradients are those of the magnetic state, whose order, uneven filling of the orbitals or slight distortion can give a site a gradient or an asymmetry that the structure's symmetry forbids. Where it makes a site's atoms differ, the largest is given. An NQR line leaves out the hyperfine field of that order, which would split it.", "The remaining notes are on the crystal's structure and ground state.", "r²SCAN can give a metal moments that are too large, or that the real one lacks, and can choose the wrong order."], "caution": "Some of these results are doubtful; see the notes after them.", "values": {"sites": {"V1": {"Vzz_1e21_V_per_m2": 0.04}, "V2": {"Vzz_1e21_V_per_m2": -0.04}, "W": {"Vzz_1e21_V_per_m2": 15.9, "asymmetry": 0.0}, "Ru": {"Vzz_1e21_V_per_m2": -2.6, "asymmetry": 0.0, "isotope": "101Ru", "quadrupole_coupling_size_MHz": 29.0, "highest_NQR_line_MHz": 8.69}}}, "structure": {"cell": {"a": 3.012, "c": 9.084}, "sites": [["V", "1a", 0, 0, 0], ["V", "2g", 0, 0, 0.3332], ["W", "1d", 0.5, 0.5, 0.5], ["Ru", "2h", 0.5, 0.5, 0.1647]], "relaxed_in": "r²SCAN", "starting_structure": "a calculated one from the Alexandria database"}, "ground_state": {"method": "r²SCAN", "program": "dft", "energy_above_hull_meV_per_atom": 29, "magnetic_order": "ferromagnetic"}, "notes_on_the_results": {"notes": ["At V2, a coarser mesh of k-points changes the gradient by 25%.", "By Löwdin's projections, V1's d orbitals hold 3.79 electrons, and dxy + dx²−y² − (dxz + dyz)/2 − dz² is −0.02, with z along the axis of Vzz; V2's d orbitals hold 3.88 electrons, and dxy + dx²−y² − (dxz + dyz)/2 − dz² is 0.00, with z along the axis of Vzz. These counts move charge from anions to cations, so they compare only between sites with like neighbours, and to about 0.03 electron. A positive imbalance makes Vzz more positive, but uneven p orbitals, which aren't counted, often outweigh it.", "At W and Ru, a coarser mesh of k-points may change the gradient by up to a quarter, or by 0.04 × 10²¹ V/m² where it is small.", "At V1 the asymmetry comes out as 0.00, with Vzz along c, and 51V's coupling and highest NQR line as 0.048 and 0.01 MHz. Only Vzz is given as a value, and it shows only that the gradient is near zero, since in a metal so small a one may be mostly the k-mesh's noise.", "At V2 the asymmetry comes out as 0.00, with Vzz along c, and 51V's coupling and highest NQR line as 0.047 and 0.01 MHz. Only Vzz is given as a value, and it shows only that the gradient is near zero, since in a metal so small a one may be mostly the k-mesh's noise."]}, "run_times": {"this_property": ["r²SCAN single point with electric field gradients, 2 runs (6 atoms, spin-polarised): 26 s (2,250 k-points) and 50 s (4,704 k-points) on 16 vCPUs (AMD EPYC).", "r²SCAN single point (6 atoms, 1,024 k-points, spin-polarised): 98 s on 4 vCPUs (Intel Xeon).", "Together these used 27 vCPU-minutes."]}}